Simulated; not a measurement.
{"formula": "YbCo(OH)2Cl2", "space_group": "Pm", "property": "orbital make-up of the electronic states", "method": {"name": "r²SCAN+U+rVV10 (U = 2.3 eV on Co), with Löwdin's projections of the states", "program": "our DFT code", "known_error": "In our tests on eleven compounds of Cr to Ni, VASP's U, which acts on other orbitals than our DFT code's, gave the d states 1 to 9 points more of the valence edge, in one made the lowest empty state another band's, and moved the d states' centre up by up to 0.4 eV and the anion's p down by up to 0.6 in the five where those were compared, while another choice of orbitals often changes a share by 10 to 60% of itself."}, "notes": ["Our DFT code projects the states on free atoms' orbitals, made orthogonal by Löwdin's method, and our own script averages over energy, so counts and shares are approximate.", "A shell's centre is the mean energy of the middle 80% of its filled states, over all its element's atoms, and its marks are the means around their 10% and 90% points. Its count includes its share of the bonds, so a formally empty shell has one too.", "What a shell has below the lowest energy that is counted, as in the 2s bands of N, O and F, is left out, so its count can be short.", "Energies are from the Fermi level, and states are counted down to −12 eV. A shell may have gaps between its marks, so its centre is a mean and needn't be a level. Weight in a distant band can pull a mark far out, and the centre too.", "The U lowers the filled states of the shell that it acts on and raises the empty ones, so these figures depend on its size.", "Densities of states are of both spins, and are converged to about 5%, except beside narrow peaks and in dips. Those at the Fermi level are averaged over about 0.1 eV, so beside a steep edge they take in its tail.", "The rest of the states lies in shells that aren't named, such as most elements' outer s, or in no orbital, as between the atoms. Most metals' empty p shells aren't projected on, so their neighbours' counts and shares take in part of that weight.", "The d shell of Yb is wide enough to take in part of the neighbours' states, so its weight in the filled states and at the Fermi level can be too high.", "These states are calculated without spin–orbit coupling, which would split Yb 4f.", "The remaining notes are on the crystal's structure and ground state.", "r²SCAN binds trivalent Yb too weakly, by about 0.6 eV for each Yb atom beyond its usual error, and divalent YbCl₂ by 0.4, in our tests against measurement. It also puts Yb's filled 4f levels too high, which narrows the gap of a compound of divalent Yb or closes it.", "r²SCAN+U+rVV10 can choose the wrong magnetic order, or give one to a crystal that really has none.", "With a U, an order of the d orbitals can distort a crystal far more than it really does."], "caution": "The crystal's structure or ground state is in some doubt; see the notes after the results.", "values": {"filled_shells": {"Yb 5d": {"electrons_per_atom": 1.0, "centre_eV": -6.16, "lower_mark_eV": -8.9, "upper_mark_eV": -4.1}, "Yb 4f": {"electrons_per_atom": 13.7, "centre_eV": -0.67, "lower_mark_eV": -0.9, "upper_mark_eV": -0.3}, "Co 3d": {"electrons_per_atom": 7.4, "centre_eV": -3.83, "lower_mark_eV": -6.8, "upper_mark_eV": -1.4}, "O 2p": {"electrons_per_atom": 5.0, "centre_eV": -6.28, "lower_mark_eV": -9.2, "upper_mark_eV": -3.7}, "H 1s": {"electrons_per_atom": 0.3, "centre_eV": -8.87, "lower_mark_eV": -9.4, "upper_mark_eV": -6.4}, "Cl 3p": {"electrons_per_atom": 5.5, "centre_eV": -5.22, "lower_mark_eV": -6.5, "upper_mark_eV": -3.9}}, "states_at_the_fermi_level_per_eV_per_atom": 0.85, "mean_states_per_eV_per_atom_in_ranges_from_the_fermi_level": {"−1.5 to 0 eV": 1.2, "−0.3 to 0 eV": 0.42, "0 to 0.3 eV": 0.21, "0 to 1.5 eV": 0.11}, "shares_at_the_fermi_level_percent": {"Yb 4f": 73, "Co 3d": 23, "Cl 3p": 1, "Yb 5d": 1, "O 2p": 1, "the rest": 1}, "states_at_the_fermi_level_per_eV_per_atom_of_its_element": {"Yb 5d": 0.056, "Yb 4f": 4.98, "Co 3d": 1.57, "O 2p": 0.023, "H 1s": 0.002, "Cl 3p": 0.037}}, "structure": {"cell": {"a": 6.688, "b": 3.584, "c": 9.657, "beta": 92.31}, "sites": [["Yb", "1a", 0, 0, 0], ["Yb", "1b", 0.5, 0.5, 0.0015], ["Co", "1a", 0.2757, 0, 0.5648], ["Co", "1b", 0.8479, 0.5, 0.5016], ["O", "1a", 0.6696, 0, 0.9279], ["O", "1a", 0.7236, 0, 0.4521], ["O", "1b", 0.1425, 0.5, 0.4675], ["O", "1b", 0.1743, 0.5, 0.9305], ["H", "1a", 0.6624, 0, 0.8271], ["H", "1a", 0.6735, 0, 0.3571], ["H", "1b", 0.1645, 0.5, 0.3693], ["H", "1b", 0.1691, 0.5, 0.8297], ["Cl", "1a", 0.3423, 0, 0.1858], ["Cl", "1a", 0.9761, 0, 0.7052], ["Cl", "1b", 0.475, 0.5, 0.6895], ["Cl", "1b", 0.8416, 0.5, 0.1814]], "relaxed_in": "r²SCAN+U+rVV10 (U = 2.3 eV on Co)", "starting_structure": "a calculated one from the Open Quantum Materials Database"}, "ground_state": {"method": "r²SCAN+U+rVV10", "program": "our DFT code", "energy_above_hull_meV_per_atom": 125, "magnetic_order": "ferromagnetic", "kind_of_order_is_decided_in_this_method": false}, "notes_on_the_results": {"notes": ["Within 1.5 eV of the Fermi level the density of states, per eV and atom and averaged over about 0.1 eV, is highest (5.10) at −0.75 eV. It stays above half of that from −0.83 to −0.63 eV. Unaveraged, it is under 0.002, as in a gap or a very light band, from about +0.09 to +1.14 eV.", "The remaining notes are on the crystal's structure and ground state.", "The crystal's relaxation began in space group P3m1 with 8 atoms in the primitive cell, and didn't keep that symmetry.", "The lowest calculated mixture of competing phases rests on the fitted energy of Co, with which that metal's compounds are usually off by 0.1 eV for each of its atoms, and seldom by over 0.3. Alloys and other metal-rich compounds of Co are left out in r²SCAN+U+rVV10, and one of them might lower the mixture.", "The magnetic order is undecided, since an order that lay near or below parallel spins in rougher runs has no final run on this structure.", "The electrons with a U may settle in several states, and this is the lowest that a search found in this cell.", "The ground state's Fermi level lies less than 0.1 eV below a gap of about 1.1 eV, with 1 hole between them for every 16 atoms.", "The crystal comes out as a metal with its U, which suits insulators: a U favours moments, and an order of charges or orbitals that would open a gap can be missed."]}, "run_times": {"this_property": ["Our DFT code, r²SCAN+U+rVV10 single point with density of states (32 atoms, 120 k-points, 630-point k-mesh for the density of states, spin-polarised): 22 min on 16 vCPUs (Intel Xeon)."]}}